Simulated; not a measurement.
{"material": "amorphous SiO₂/largely crystalline HfO₂ with an oxide layer of 50% Sn and 50% W, at 10.9×10¹⁴ cations/cm²", "family": "thinner and thicker dipole layers between amorphous silica and largely crystalline hafnia", "design": {"dopant": "W", "codopant": "Sn", "share": 50, "cations": 12}, "added_cations_1e14_per_cm2": {"Sn": 5.44, "W": 5.44}, "method": "Learned potentials made this structure. NEP89 quenched the two films, and PET-MAD relaxed them, and then, with every mass set to 25 u, melted the middle of the stack at 5000 K, held it at 3200 K for 4.5 ps, cooled it to 1400 K in 9 ps and then to 100 K, and relaxed it. r²SCAN at 500 eV (PAW, Γ point, dipole correction) then relaxed it for up to 12 steps, towards 0.12 eV/Å. Atoms tagged 0 stayed where the potentials put them, and those tagged 2 moved as one body. The undoped stacks' and crystalline oxides' values were calculated beforehand in the DFT code, with the same PAW files. A threshold shift is the vacuum step of a blank, which is the same stack with a layer of HfO₂, less this stack's. The blank's layer has as many cations as this one. What HSE06 adds to the blank is taken from a blank with eight. No cell was tested for whether bonds still join the silica to the hafnia.", "check_against_measurements": "At this dose the method failed its check. With La, Al and Y, mean shifts from the blank were 0.37 V off, where predicting no shift gives 0.29, though the three came out in the measured order. From the stack with no layer, which wasn't the check's zero, they were 0.20 V off. The measured values were interpolated or scaled from other doses, and the other elements and quantities are unchecked at this one. No measured shift was compared for Sn. No measured shift was compared for W.", "limits": "There is no silicon channel, gate metal or fixed charge, and the layer was put at the interface by hand. The potentials have no explicit long-range electrostatics. PET-MAD's energies favour large dipoles more than r²SCAN's do, so it probably exaggerates differences between layers. The slab's free faces can set its gap. The melt's height is fixed by an assumed volume for each oxide, which the added thickness mostly repeats.", "note": "This is one small glass. Its step scatters from glass to glass by 0.6 to 1.2 V, depending on the layer, so only the mean of many is a prediction. A state's shares are as the DFT code divides it among the atoms, and another division would give other shares.", "zero_of_the_shifts": "The blank only adds HfO₂ to HfO₂, which should shift nothing, yet its vacuum step lies 0.41 ± 0.05 V from that of the stack with no layer, for an unknown cause. So the zero of these shifts is unsure by about that much, and those from the blank were mostly more negative than the measured ones.", "threshold_shift_of_all_cells_V": {"mean": -0.424, "standard_error": 0.084, "cells": 115, "mean_from_the_stack_with_no_layer": -0.031}, "r2SCAN": {"vacuum_step_hafnia_less_silica_eV": -0.92, "slab_gap_eV": 2.122, "highest_filled_state_shares": {"O": 0.96, "Si": 0.0, "Hf": 0.03, "W": 0.01, "Sn": 0.0}, "lowest_empty_state_shares": {"O": 0.57, "Si": 0.03, "Hf": 0.0, "W": 0.07, "Sn": 0.34}, "threshold_shift_V": -0.829, "largest_force_left_eV_per_angstrom": 1.88, "dopants": {"Sn": {"effective_coordination_number": 4.9, "oxygen_bond_angstrom": 2.02, "share_of_its_oxygens_on_Si": 0.42, "share_of_its_oxygens_on_Hf": 0.29}, "W": {"effective_coordination_number": 4.36, "oxygen_bond_angstrom": 1.829, "share_of_its_oxygens_on_Si": 0.12, "share_of_its_oxygens_on_Hf": 0.4}}, "Si_O_Si_bridges": 41, "oxygens_on_one_Si": 14, "O_O_bonds": 0}, "structure_from_the_learned_potentials": {"cell_angstrom": [10.5, 10.5, 32.0], "elements": "O Si O O O Si Si Si Si O O Si O O O O Si O O O O O O Si O Si O O O O O Si O O O O Si O O Si O O Si O Si Si O O O Si Si Si Si O Si Si O Si O O O Si Si O O O O O O O O O O Hf O O O Hf Hf Hf O O O Hf O O O O Hf Hf Hf Hf O Hf Hf O O O O O Hf Hf O O O Hf Hf Hf O O O O O O O Hf O O O O O O O Hf O O Hf Hf Hf O O Hf O O O O Hf O O O O O O Hf W O W O Sn O O O O O O O W O W Sn W O O O O O O Sn O O O Sn O Sn O O W O O Sn O O O O O O", "tags": "100111011111110000011000110101110111101010111000010100011101000001110001222211122121211111112122112221212221222211121112211212122111221122112212111111111111111111111111111111111111111111", "positions_angstrom": [[3.316, 7.945, 13.992], [4.524, 10.298, 5.898], [1.972, 4.996, 6.444], [3.067, 0.064, 9.59], [8.338, 3.075, 12.559], [2.171, 2.021, 11.737], [3.104, 3.962, 7.014], [8.981, 6.563, 15.085], [2.757, 9.382, 13.42], [1.052, 8.925, 9.928], [5.735, 8.623, 12.564], [0.661, 5.936, 11.601], [1.246, 0.768, 11.259], [7.365, 2.686, 10.16], [4.598, 0.019, 7.536], [3.506, 0.895, 5.234], [0.924, 6.164, 6.909], [7.426, 4.479, 6.291], [9.435, 8.549, 8.608], [10.265, 4.658, 12.047], [7.527, 8.654, 10.742], [1.912, 10.171, 6.839], [0.801, 6.593, 8.478], [9.848, 1.529, 6.242], [1.188, 6.688, 12.912], [5.597, 5.545, 11.283], [3.828, 8.836, 5.674], [7.093, 0.696, 11.61], [4.62, 3.964, 6.347], [1.525, 2.619, 13.089], [4.4, 4.563, 10.857], [0.098, 7.735, 9.406], [3.237, 8.404, 8.192], [2.657, 4.401, 18.506], [5.29, 6.98, 10.6], [0.041, 6.32, 15.443], [2.005, 9.98, 10.642], [7.57, 10.186, 7.491], [5.868, 2.66, 12.565], [2.565, 8.672, 6.718], [8.78, 9.771, 12.705], [9.697, 3.078, 6.649], [7.196, 2.311, 11.719], [1.22, 9.661, 13.805], [5.943, 8.4, 10.953], [2.15, 1.126, 6.117], [9.974, 0.565, 7.555], [9.91, 5.659, 6.525], [6.497, 2.114, 6.878], [2.98, 4.444, 10.081], [7.138, 0.727, 6.307], [8.198, 10.068, 11.214], [8.919, 4.444, 6.997], [8.658, 4.427, 8.615], [4.135, 9.626, 8.82], [7.345, 4.148, 9.496], [5.312, 9.371, 9.844], [9.209, 4.274, 13.216], [6.092, 4.233, 8.493], [1.944, 5.539, 10.675], [2.488, 2.455, 7.013], [8.942, 10.105, 8.373], [6.124, 3.7, 6.95], [1.508, 7.546, 6.235], [8.492, 1.073, 5.463], [7.072, 5.15, 10.723], [8.954, 0.159, 9.916], [10.173, 6.906, 10.73], [3.309, 4.565, 8.479], [6.03, 0.002, 5.362], [0.724, 1.404, 5.385], [2.3, 3.029, 10.483], [3.572, 2.712, 24.948], [5.322, 3.828, 25.229], [0.075, 5.238, 24.747], [5.315, 5.199, 26.698], [9.191, 7.307, 19.675], [7.044, 0.216, 22.562], [7.095, 5.624, 22.647], [7.075, 1.245, 26.338], [7.073, 10.488, 24.756], [8.757, 1.386, 22.914], [1.821, 10.449, 26.71], [5.376, 2.95, 21.455], [7.069, 7.962, 24.939], [3.512, 9.371, 21.126], [8.731, 9.323, 23.118], [7.019, 7.289, 21.343], [1.985, 8.125, 21.235], [3.629, 0.247, 22.616], [0.086, 5.282, 22.69], [1.676, 2.83, 21.193], [3.56, 5.239, 24.747], [8.806, 2.783, 21.445], [8.826, 3.827, 25.232], [8.819, 5.202, 26.699], [1.621, 7.642, 19.198], [5.332, 4.139, 23.094], [8.827, 10.449, 26.708], [5.322, 10.45, 26.712], [5.32, 9.08, 25.239], [3.532, 5.438, 22.594], [3.569, 10.488, 24.755], [1.899, 9.355, 23.102], [0.074, 2.712, 24.95], [3.566, 6.49, 26.332], [1.823, 3.829, 25.235], [0.049, 0.181, 22.574], [0.074, 10.49, 24.751], [0.068, 7.964, 24.942], [5.326, 2.392, 26.758], [1.815, 7.642, 26.762], [7.026, 1.718, 21.038], [2.265, 6.03, 16.77], [5.312, 9.318, 23.137], [3.574, 1.243, 26.338], [3.499, 3.924, 21.281], [5.265, 6.583, 22.936], [3.666, 6.821, 21.027], [1.825, 2.392, 26.766], [5.32, 7.64, 26.76], [9.046, 6.573, 22.589], [4.996, 4.755, 16.836], [7.067, 6.492, 26.328], [0.034, 4.109, 21.052], [7.065, 5.238, 24.743], [5.197, 8.101, 21.509], [8.82, 9.08, 25.235], [0.074, 1.241, 26.339], [2.102, 2.053, 19.381], [1.637, 6.57, 22.475], [8.19, 7.519, 18.063], [7.076, 2.713, 24.945], [8.816, 7.642, 26.759], [1.636, 8.219, 16.051], [10.459, 1.608, 21.111], [1.818, 9.08, 25.236], [3.568, 7.963, 24.948], [10.363, 5.794, 18.06], [1.77, 4.065, 23.11], [1.819, 5.2, 26.709], [8.824, 2.393, 26.765], [1.922, 1.353, 22.578], [0.068, 6.494, 26.332], [7.25, 0.3, 19.378], [5.769, 5.658, 12.87], [6.194, 4.68, 18.245], [4.068, 1.404, 20.758], [8.843, 8.203, 21.376], [8.935, 8.268, 14.759], [5.354, 3.644, 19.42], [2.861, 9.25, 11.817], [8.399, 1.526, 18.954], [6.103, 9.829, 20.81], [6.545, 6.397, 18.717], [3.73, 10.48, 14.093], [0.904, 7.086, 17.664], [8.856, 4.052, 23.106], [3.142, 4.166, 16.9], [0.65, 2.274, 14.785], [4.848, 1.463, 13.627], [8.532, 5.681, 13.781], [3.168, 10.248, 18.345], [7.626, 3.896, 17.788], [3.764, 2.409, 17.344], [7.472, 9.386, 18.22], [5.334, 1.413, 22.91], [4.981, 6.834, 14.169], [9.799, 3.627, 14.569], [4.327, 2.579, 14.792], [0.196, 9.064, 21.294], [7.203, 9.242, 13.88], [3.669, 1.534, 12.131], [0.103, 9.335, 15.427], [10.387, 0.761, 15.744], [1.75, 3.428, 15.965], [3.696, 1.282, 18.852], [3.601, 5.469, 14.757], [7.152, 4.24, 21.21], [1.915, 6.575, 14.732], [8.433, 10.131, 20.789], [10.013, 8.407, 17.274], [6.226, 7.995, 15.11], [8.089, 6.378, 16.391], [5.638, 0.963, 18.72], [6.332, 0.51, 14.28]]}, "structure_after_r2SCAN": {"cell_angstrom": [10.5, 10.5, 32.0], "elements": "O Si O O O Si Si Si Si O O Si O O O O Si O O O O O O Si O Si O O O O O Si O O O O Si O O Si O O Si O Si Si O O O Si Si Si Si O Si Si O Si O O O Si Si O O O O O O O O O O Hf O O O Hf Hf Hf O O O Hf O O O O Hf Hf Hf Hf O Hf Hf O O O O O Hf Hf O O O Hf Hf Hf O O O O O O O Hf O O O O O O O Hf O O Hf Hf Hf O O Hf O O O O Hf O O O O O O Hf W O W O Sn O O O O O O O W O W Sn W O O O O O O Sn O O O Sn O Sn O O W O O Sn O O O O O O", "tags": "100111011111110000011000110101110111101010111000010100011101000001110001222211122121211111112122112221212221222211121112211212122111221122112212111111111111111111111111111111111111111111", "positions_angstrom": [[3.284, 8.025, 14.127], [4.524, 10.298, 5.898], [1.972, 4.996, 6.444], [3.093, 0.036, 9.65], [8.456, 3.022, 12.432], [2.198, 2.03, 11.81], [3.104, 3.962, 7.014], [9.028, 6.442, 15.075], [2.727, 9.44, 13.548], [1.057, 8.94, 9.93], [5.762, 8.6, 12.558], [0.74, 5.95, 11.643], [1.267, 0.798, 11.268], [7.311, 2.641, 10.125], [4.598, 0.019, 7.536], [3.506, 0.895, 5.234], [0.924, 6.164, 6.909], [7.426, 4.479, 6.291], [9.435, 8.549, 8.608], [10.414, 4.617, 12.074], [7.538, 8.637, 10.718], [1.912, 10.171, 6.839], [0.801, 6.593, 8.478], [9.848, 1.529, 6.242], [1.246, 6.681, 12.982], [5.65, 5.53, 11.273], [3.828, 8.836, 5.674], [7.11, 0.665, 11.616], [4.62, 3.964, 6.347], [1.524, 2.473, 13.217], [4.454, 4.547, 10.847], [0.107, 7.735, 9.422], [3.237, 8.404, 8.192], [1.974, 3.825, 18.791], [5.336, 6.956, 10.567], [0.093, 6.186, 15.466], [1.996, 9.983, 10.686], [7.57, 10.186, 7.491], [5.96, 2.659, 12.621], [2.565, 8.672, 6.718], [8.817, 9.716, 12.681], [9.697, 3.078, 6.649], [7.229, 2.283, 11.699], [1.251, 9.785, 14.123], [5.957, 8.38, 10.934], [2.15, 1.126, 6.117], [9.974, 0.565, 7.555], [9.91, 5.659, 6.525], [6.497, 2.114, 6.878], [3.016, 4.457, 10.101], [7.138, 0.727, 6.307], [8.209, 10.042, 11.204], [8.919, 4.444, 6.997], [8.658, 4.427, 8.615], [4.135, 9.626, 8.82], [7.346, 4.115, 9.488], [5.318, 9.354, 9.835], [9.31, 4.18, 13.186], [6.092, 4.233, 8.493], [2.026, 5.6, 10.694], [2.488, 2.455, 7.013], [8.942, 10.105, 8.373], [6.124, 3.7, 6.95], [1.508, 7.546, 6.235], [8.492, 1.073, 5.463], [7.121, 5.115, 10.722], [8.966, 0.152, 9.918], [10.233, 6.911, 10.77], [3.309, 4.565, 8.479], [6.03, 0.002, 5.362], [0.724, 1.404, 5.385], [2.304, 3.079, 10.582], [3.517, 2.22, 25.25], [5.267, 3.337, 25.532], [0.02, 4.747, 25.05], [5.26, 4.708, 27.001], [9.175, 6.804, 19.932], [6.992, -0.299, 22.844], [7.028, 5.115, 22.956], [7.02, 0.754, 26.641], [7.018, 9.997, 25.059], [8.696, 0.863, 23.232], [1.766, 9.958, 27.013], [5.355, 2.43, 21.722], [7.014, 7.471, 25.242], [3.446, 8.846, 21.429], [8.677, 8.804, 23.379], [6.948, 6.739, 21.6], [1.929, 7.597, 21.451], [3.585, -0.269, 22.922], [0.026, 4.806, 23.001], [1.603, 2.334, 21.53], [3.505, 4.748, 25.05], [8.756, 2.274, 21.826], [8.771, 3.336, 25.534], [8.764, 4.71, 27.002], [1.587, 7.13, 19.345], [5.26, 3.64, 23.371], [8.772, 9.958, 27.011], [5.268, 9.958, 27.014], [5.265, 8.588, 25.542], [3.486, 4.912, 22.875], [3.514, 9.996, 25.058], [1.838, 8.856, 23.389], [0.02, 2.221, 25.252], [3.511, 5.999, 26.635], [1.768, 3.338, 25.538], [0.026, -0.357, 22.877], [0.019, 9.998, 25.054], [0.013, 7.472, 25.245], [5.271, 1.901, 27.061], [1.76, 7.151, 27.065], [7.027, 1.192, 21.252], [2.162, 5.584, 16.874], [5.253, 8.818, 23.444], [3.519, 0.751, 26.641], [3.466, 3.408, 21.53], [5.197, 6.085, 23.253], [3.624, 6.291, 21.297], [1.77, 1.9, 27.068], [5.265, 7.148, 27.063], [8.98, 6.07, 22.858], [4.491, 4.484, 17.291], [7.012, 6.001, 26.63], [-0.043, 3.597, 21.385], [7.01, 4.747, 25.046], [5.14, 7.58, 21.825], [8.765, 8.589, 25.538], [0.019, 0.749, 26.642], [2.061, 1.502, 19.744], [1.572, 6.069, 22.708], [8.275, 6.908, 18.229], [7.021, 2.222, 25.248], [8.761, 7.15, 27.062], [1.687, 7.971, 16.251], [10.406, 1.091, 21.44], [1.763, 8.589, 25.538], [3.513, 7.471, 25.251], [10.184, 5.541, 18.064], [1.732, 3.578, 23.392], [1.764, 4.709, 27.012], [8.769, 1.901, 27.068], [1.894, 0.85, 22.877], [0.013, 6.002, 26.635], [7.184, -0.325, 19.614], [5.843, 5.709, 12.843], [6.01, 4.043, 18.276], [4.057, 0.854, 21.048], [8.781, 7.682, 21.616], [9.02, 8.154, 14.782], [5.414, 3.063, 19.64], [2.74, 9.269, 11.942], [8.264, 0.819, 18.937], [6.051, 9.296, 21.146], [6.779, 5.588, 18.78], [3.777, 10.518, 14.129], [0.898, 6.73, 17.749], [8.808, 3.564, 23.436], [2.76, 3.636, 17.304], [0.488, 1.938, 14.78], [4.906, 1.487, 13.692], [8.633, 5.581, 13.745], [3.023, 9.742, 18.649], [7.072, 3.104, 17.28], [3.604, 2.003, 17.71], [7.34, 8.665, 18.578], [5.312, 0.92, 23.184], [4.999, 6.961, 14.049], [9.808, 3.452, 14.541], [4.43, 2.553, 14.919], [0.154, 8.548, 21.567], [7.282, 9.225, 13.903], [3.721, 1.596, 12.183], [0.118, 9.126, 15.678], [10.092, 0.536, 15.827], [1.616, 2.902, 16.115], [3.64, 0.737, 19.174], [3.733, 5.563, 14.672], [7.104, 3.697, 21.56], [1.996, 6.466, 14.807], [8.396, 9.604, 21.002], [10.035, 8.106, 17.453], [6.314, 7.969, 15.079], [8.109, 6.193, 16.344], [5.525, 0.334, 18.983], [6.388, 0.487, 14.291]]}, "run_times": ["melt and quench of 2 cells with the learned potential PET-MAD, 64 runs (186 atoms): 2,515 to 9,291 s each on 4 vCPUs (AMD EPYC, Intel Xeon).", "r²SCAN relaxation, 127 runs (186 atoms): 167 to 864 s each on 16 vCPUs (AMD EPYC, Intel Xeon).", "HSE06 single point, 4 runs (186 atoms): 613 to 890 s each on 16 vCPUs (AMD EPYC)."]}